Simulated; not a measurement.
{"series": "Ions by the loss of H from MH(AsH3), in the gas", "what_changes": "the central atom, M", "about": "These values are gathered from the members' own records, and the series may have further members that aren't given here. A pair of members is compared in the methods that have both. The methods disagree on it if two put it in opposite orders, each by more than any stated margin, and it's otherwise too close to tell if one is within that margin. Signs are counted likewise. A percentage is null where the mean size is within the margin. Agreement between methods doesn't show that they're right.", "quantities": [{"quantity": "the threshold at 0 K of dissociative attachment, with the electron on what is lost, in eV"}, {"quantity": "the threshold at 0 K of dissociative ionisation, in eV", "methods_and_checks": ["A threshold is the least energy that an electron has to bring for the parts at rest, with no barrier or resonance calculated, and a negative one means that the step gives out energy. Single points in PySCF, in a triple-zeta basis with diffuse functions (quadruple zeta for CCSD(T)), on ωB97X-D3(BJ) structures, with a shared spin–orbit shift and, unless the value is vertical, zero-point energy. A member may never have been made. Each ion has the lowest form that any start reached. Other isomers weren't searched for, and may lie lower. The check that follows covers only the members that are marked as within it. On 16 measured thresholds of dissociative ionisation (of halomethanes, three hydrides and three carbonyls), ωB97M-V is off by a mean of 0.25 eV (2.1%), which passes the limit of 3% that was set beforehand, as do its trends."], "members": [{"member": "e⁻ + BH(AsH3) → B(AsH3)⁺ + H + 2 e⁻", "note": "The methods disagree on the spin of BH(AsH3): the singlet is lower in ωB97M-V, by up to 0.08 eV. The relaxed BH(AsH3) is taken as the triplet in every method. One start of BH(AsH3) rearranged or fell apart, and ended 3.5 eV lower in the search's def2-SVP. The values are for the intact form.", "ωB97M-V": 10.15, "PBE0-D3(BJ)": 10.64, "r²SCAN-D4": 10.92, "B2GP-PLYP-D3(BJ)": 10.33, "CCSD(T)": 10.15}, {"member": "e⁻ + AlH(AsH3) → Al(AsH3)⁺ + H + 2 e⁻", "ωB97M-V": 8.28, "PBE0-D3(BJ)": 8.37, "r²SCAN-D4": 8.5, "B2GP-PLYP-D3(BJ)": 8.25, "CCSD(T)": 8.45}, {"member": "e⁻ + GaH(AsH3) → Ga(AsH3)⁺ + H + 2 e⁻", "ωB97M-V": 8.19, "PBE0-D3(BJ)": 8.13, "r²SCAN-D4": 8.3, "B2GP-PLYP-D3(BJ)": 8.07, "CCSD(T)": 8.23}], "agreement": {"margin": 0.05, "all methods": {"on_each_member's_sign": {"agree": 3, "disagree": 0}, "on_each_pair's_order": {"agree": 3, "disagree": 0}}, "PBE0-D3(BJ) against ωB97M-V": {"on_each_member's_sign": {"agree": 3, "disagree": 0}, "on_each_pair's_order": {"agree": 3, "disagree": 0}, "mean_difference": 0.173, "mean_absolute_difference_as_percent_of_the_mean_size": 2.4, "mean_absolute_difference_in_changes_between_members_as_percent_of_their_mean_size": 28.1}, "r²SCAN-D4 against ωB97M-V": {"on_each_member's_sign": {"agree": 3, "disagree": 0}, "on_each_pair's_order": {"agree": 3, "disagree": 0}, "mean_difference": 0.367, "mean_absolute_difference_as_percent_of_the_mean_size": 4.1, "mean_absolute_difference_in_changes_between_members_as_percent_of_their_mean_size": 33.7}, "B2GP-PLYP-D3(BJ) against ωB97M-V": {"on_each_member's_sign": {"agree": 3, "disagree": 0}, "on_each_pair's_order": {"agree": 3, "disagree": 0}, "mean_difference": 0.01, "mean_absolute_difference_as_percent_of_the_mean_size": 1.2, "mean_absolute_difference_in_changes_between_members_as_percent_of_their_mean_size": 15.3}, "CCSD(T) against ωB97M-V": {"on_each_member's_sign": {"agree": 3, "disagree": 0}, "on_each_pair's_order": {"agree": 3, "disagree": 0}, "mean_difference": 0.07, "mean_absolute_difference_as_percent_of_the_mean_size": 0.8, "mean_absolute_difference_in_changes_between_members_as_percent_of_their_mean_size": 8.7}}}, {"quantity": "the threshold at 0 K of dissociative attachment, with the electron on what remains, in eV"}]}